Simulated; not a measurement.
{"formula": "Sc5Ru2", "space_group": "C2/c", "property": "electric field gradients and quadrupole couplings", "method": {"name": "r²SCAN", "program": "dft", "known_error": "In our tests on 74 crystals, 83 quadrupole couplings of various elements lay typically 10% from the measured ones, and within 25% four times in five, though small ones can be far off."}, "notes": ["The gradients are for atoms at rest. Vzz is the tensor's principal value of largest size. A coupling is the size of eQVzz/h, for the isotope's tabulated quadrupole moment Q (Stone, IAEA, INDC(NDS)-0833, 2021). A site's number counts its element's sites in the structure's order."], "caution": "Some of these results are doubtful; see the notes after them.", "structure": {"cell": {"a": 14.612, "b": 5.851, "c": 6.879, "beta": 97.41}, "sites": [["Sc", "4e", 0, 0.0868, 0.25], ["Sc", "8f", 0.0931, 0.3802, 0.9149], ["Sc", "8f", 0.2179, 0.0773, 0.3169], ["Ru", "8f", 0.1106, 0.2121, 0.5781]], "relaxed_in": "r²SCAN", "starting_structure": "a calculated one from the Alexandria database"}, "values": {"sites": {"Sc1": {"Vzz_1e21_V_per_m2": -1.49, "asymmetry": 0.43, "Vzz_axis": "at 30° to its shortest bond (to Ru)", "isotope": "45Sc", "quadrupole_coupling_size_MHz": 7.94, "highest_NQR_line_MHz": 1.67}, "Sc2": {"Vzz_1e21_V_per_m2": -2.74, "asymmetry": 0.56, "Vzz_axis": "at 25° to its shortest bond (to Ru)", "isotope": "45Sc", "quadrupole_coupling_size_MHz": 14.6, "highest_NQR_line_MHz": 3.02}, "Sc3": {"Vzz_1e21_V_per_m2": -3.22, "asymmetry": 0.99, "isotope": "45Sc", "quadrupole_coupling_size_MHz": 17.1, "highest_NQR_line_MHz": 3.28}, "Ru": {"Vzz_1e21_V_per_m2": 6.37, "asymmetry": 0.25, "isotope": "101Ru", "quadrupole_coupling_size_MHz": 70.8, "highest_NQR_line_MHz": 21.0}}}, "ground_state": {"method": "r²SCAN", "program": "dft", "energy_above_hull_meV_per_atom": 39, "magnetic_order": "none"}, "notes_on_the_results": {"notes": ["At Ru, a coarser mesh of k-points may change the gradient by up to a quarter, or by 0.04 × 10²¹ V/m² where it is small.", "Where the asymmetry is near 1, Vzz's sign and axis say little."]}, "run_times": {"this_property": ["r²SCAN single point with electric field gradients, 2 runs (14 atoms): 17 s (360 k-points) and 36 s (750 k-points) on 16 vCPUs (AMD EPYC)."]}}